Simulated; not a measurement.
{"formula": "Rh2InSn2", "space_group": "Pmmn", "property": "orbital make-up of the electronic states", "method": {"name": "r²SCAN, with Löwdin's projections of the states", "program": "our DFT code", "known_error": "In our tests on 61 crystals, our DFT code and VASP agreed within 0.05 eV on a centre and 1 point on a share nine times in ten, but another choice of orbitals often changes a share by 10 to 60% of itself, and typically moves a centre by 0.1 eV, or by 0.3 for an early metal's d and 0.7 for a metal's p."}, "notes": ["Our DFT code projects the states on free atoms' orbitals, made orthogonal by Löwdin's method, and our own script averages over energy, so counts and shares are approximate.", "A shell's centre is the mean energy of the middle 80% of its filled states, over all its element's atoms, and its marks are the means around their 10% and 90% points. Its count includes its share of the bonds, so a formally empty shell has one too.", "Energies are from the Fermi level, and states are counted down to −12 eV, or −17 for In 5s, In 5p, Sn 5s and Sn 5p. A shell may have gaps between its marks, so its centre is a mean and needn't be a level. Weight in a distant band can pull a mark far out, and the centre too.", "Densities of states are of both spins, and are converged to about 5%, except beside narrow peaks and in dips. Those at the Fermi level are averaged over about 0.1 eV, so beside a steep edge they take in its tail.", "The rest of the states lies in shells that aren't named, such as most elements' outer s, or in no orbital, as between the atoms. Most metals' empty p shells aren't projected on, so their neighbours' counts and shares take in part of that weight.", "These states are calculated without spin–orbit coupling, which would split In 5p and Sn 5p."], "structure": {"origin_choice": 2, "cell": {"a": 4.417, "b": 4.533, "c": 9.691}, "sites": [["Rh", "2a", 0.25, 0.25, 0.0078], ["Rh", "2a", 0.25, 0.25, 0.3331], ["In", "2b", 0.25, 0.75, 0.176], ["Sn", "2b", 0.25, 0.75, 0.4963], ["Sn", "2b", 0.25, 0.75, 0.8291]], "relaxed_in": "r²SCAN", "starting_structure": "a calculated one from the Alexandria database"}, "values": {"filled_shells": {"Rh 4d": {"electrons_per_atom": 8.5, "centre_eV": -2.65, "lower_mark_eV": -4.7, "upper_mark_eV": -1.2}, "In 5s": {"electrons_per_atom": 1.1, "centre_eV": -6.6, "lower_mark_eV": -9.4, "upper_mark_eV": -2.7}, "In 5p": {"electrons_per_atom": 2.0, "centre_eV": -4.16, "lower_mark_eV": -9.0, "upper_mark_eV": -1.0}, "Sn 5s": {"electrons_per_atom": 1.3, "centre_eV": -7.95, "lower_mark_eV": -10.1, "upper_mark_eV": -2.9}, "Sn 5p": {"electrons_per_atom": 2.5, "centre_eV": -3.82, "lower_mark_eV": -7.5, "upper_mark_eV": -0.9}}, "states_at_the_fermi_level_per_eV_per_atom": 0.42, "mean_states_per_eV_per_atom_in_ranges_from_the_fermi_level": {"−1.5 to 0 eV": 0.51, "−0.3 to 0 eV": 0.38, "0 to 0.3 eV": 0.47, "0 to 1.5 eV": 0.35}, "shares_at_the_fermi_level_percent": {"Rh 4d": 50, "Sn 5p": 25, "In 5p": 10, "Sn 5s": 7, "In 5s": 3, "the rest": 5}, "states_at_the_fermi_level_per_eV_per_atom_of_its_element": {"Rh 4d": 0.53, "In 5s": 0.058, "In 5p": 0.22, "Sn 5s": 0.071, "Sn 5p": 0.27}}, "ground_state": {"method": "r²SCAN", "program": "our DFT code", "energy_above_hull_meV_per_atom": 44, "magnetic_order": "none"}, "notes_on_the_results": {"notes": ["Within 1.5 eV of the Fermi level the density of states, per eV and atom and averaged over about 0.1 eV, is highest (0.70) at the lower end of that range. Within 1.5 eV of the Fermi level it is lowest (0.28) at +0.95 eV."]}, "run_times": {"this_property": ["Our DFT code, r²SCAN single point with density of states (10 atoms, 256 k-points, 1,575-point k-mesh for the density of states): 29 s on 16 vCPUs (AMD EPYC)."]}}